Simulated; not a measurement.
{"formula": "EuRhGe3", "space_group": "I4mm", "property": "surface energy and work function", "of": {"face": "(1 0 1)", "terminations": ["Ge, with Ge at 0.64 Å and Rh at 1.60 Å beneath it as cut", "Eu, with Ge at 0.98 Å beneath it as cut"]}, "method": {"name": "r²SCAN on a slab", "program": "dft", "known_error": "In our r²SCAN tests on four faces of Fe and Ni, work functions were 0.25 to 1.0 eV too low, and Fe's mean surface energy matched measurement; other magnets' are untested."}, "notes": ["The slab was started in the crystal's magnetic order, and no other was tried at the face.", "The surface stress is rough: in our test on one face of a metal, it went from 0.8 to 1.9 N/m with the mesh and the thickness.", "The moments are sizes, for each element's outermost atoms, however deep those lie. Each is within a sphere whose radius is about 0.4 of its atom's shortest bond, so a change in that bond at the face changes the value by that alone.", "The cut breaks 24.8 Eu–Ge (3.23 to 3.40 Å), 8.3 Eu–Rh (3.48 Å), 4.1 Ge–Ge (2.72 Å) and 4.1 Rh–Ge (2.44 Å) bonds per nm², for the two new faces together.", "The slab's two sides differ, so its energy and stress are their means, and any pair of numbers is in the order of the terminations.", "The slab is bare and stoichiometric. A learned potential (PET-OMat) chose its cut and starting positions, from which r²SCAN relaxed it, with its middle held. A reconstruction may have been missed, and no other thickness was tried.", "The remaining notes are on the crystal's structure and ground state.", "r²SCAN puts Eu's filled 4f levels too high, which narrows the gap of a compound of divalent Eu or closes it, and its volume can be 5% too small.", "r²SCAN can choose the wrong magnetic order in a metal."], "structure": {"cell": {"a": 4.408, "c": 10.053}, "sites": [["Eu", "2a", 0, 0, 0], ["Rh", "2a", 0, 0, 0.3462], ["Ge", "2a", 0, 0, 0.5842], ["Ge", "4b", 0, 0.5, 0.2424]], "relaxed_in": "r²SCAN", "starting_structure": "a calculated one from the Materials Project", "slab": {"atoms": 20, "thickness_A": 16.1, "surface_cell": {"a": 4.41, "b": 5.91, "gamma": 111.9}}}, "values": {"mean_surface_energy_J_per_m2": 1.11, "work_function_eV": [4.67, 2.49], "mean_tensile_surface_stress_averaged_over_directions_N_per_m": 1.2, "outer_atoms_move_out_from_slab_middle_A": [{"Ge": -0.04}, {"Eu": -0.29}], "moment_within_spheres_of_topmost_atoms_μB": [{"Eu": 6.75}, {"Eu": 6.81}], "their_moment_within_spheres_in_the_crystal_μB": [{"Eu": 6.76}, {"Eu": 6.76}]}, "ground_state": {"method": "r²SCAN", "program": "dft", "energy_above_hull_meV_per_atom": 0, "magnetic_order": "antiferromagnetic"}, "notes_on_the_results": {"notes": ["Another cut of this face gives 1.13 J/m², as the mean of its two sides."]}, "run_times": {"this_property": ["The learned potential PET-OMat, first guess at the structure, which DFT may not use (10 atoms): 11 s on 4 vCPUs (AMD EPYC).", "The learned potential PET-OMat, screening and relaxations of candidate slabs, 3 runs (at most 96 atoms): from 48 s (1 face) to 3.3 min (12 faces) on 16 vCPUs (AMD EPYC), summing to 5.6 min.", "r²SCAN relaxation in a fixed cell, 5 runs (spin-polarised, cell with vacuum): from 91 s (20 atoms, 81 k-points, 4 steps) to 5.0 min (40 atoms, 36 k-points, 7 steps) on 16 vCPUs (AMD EPYC), summing to 14 min.", "r²SCAN single point, 9 runs (spin-polarised): from 2.1 min (10 atoms, 1,050 k-points) to 4.5 min (20 atoms, 585 k-points) on 16 vCPUs, summing to 27 min.", "Together these used 13 vCPU-hours.", "These runs were for 5 cuts of its faces together."]}}